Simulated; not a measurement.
{"formula": "LaPd2Si2", "space_group": "I4/mmm", "property": "vacancy", "of": {"defect": "Pd vacancy", "charge": 0}, "method": {"name": "r²SCAN supercell, relaxed in a fixed cell", "program": "dft", "known_error": "In 25 pure metals the vacancy's energy was 0.3 eV from the measured one on average and up to 1.1 eV off; no alloy or metallic compound was checked, and of magnetic compounds only two oxides, whose O vacancies were 0.3 and 0.9 eV too high."}, "notes": ["It is in a supercell of 50 atoms that repeats every 9.6 Å.", "In the compound the chemical potential of Pd is at most its element's, and wherever it is lower, the vacancy costs less by as much."], "values": {"formation_energy_with_its_atom_put_in_its_element_eV": 1.99, "the_same_with_no_atom_moved_eV": 2.08, "element_as": "fcc Pd (space group Fm-3m, ferromagnetic in r²SCAN, unlike the real metal; the moments lower that metal by about 10 meV per Pd atom)", "change_of_net_moment_muB": 0.0}, "structure": {"cell": {"a": 4.293, "c": 9.927}, "sites": [["La", "2a", 0, 0, 0], ["Pd", "4d", 0, 0.5, 0.25], ["Si", "4e", 0, 0, 0.3786]], "relaxed_in": "r²SCAN", "starting_structure": "a calculated one from the Materials Project"}, "ground_state": {"method": "r²SCAN", "program": "dft", "energy_above_hull_meV_per_atom": 0, "magnetic_order": "none"}, "notes_on_the_results": {"notes": ["Relaxing moves the nearest atoms: 4 Si by 0.01 Å outwards.", "A learned potential (PET-OMat) gave DFT its first guess, and found no other low minimum by pushing the atoms around this vacancy."]}, "run_times": {"this_property": ["The learned potential PET-OMat, relaxations of a supercell with a vacancy (49 atoms, 1 defect position): 24 s on 16 vCPUs (Intel Xeon).", "r²SCAN relaxation in a fixed cell, 2 runs (18 k-points, 4 steps): 44 s (49 atoms) and 48 s (50 atoms) on 16 vCPUs (AMD EPYC).", "r²SCAN single point, 4 runs (49 atoms): from 33 s (18 k-points) to 4.3 min (180 k-points) on 16 vCPUs (AMD EPYC), summing to 7.0 min.", "r²SCAN single point, 2 runs (5 atoms): 12 s (180 k-points) and 50 s (1,800 k-points) on 4 vCPUs (AMD EPYC).", "Together these used 2.4 vCPU-hours.", "Its runs, timed or not, include those on the perfect crystal, but not any shared ones behind its element's energy."]}}